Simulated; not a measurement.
{"fragment": "CH3CH2CH2", "formula": "C3H7", "face": "δ-Ni₂Si(100)", "about": "Part of a network of reactions for the thermal atomic layer deposition of Ni2Si on itself. The slab was cut from the crystal at rev-vdW-DF2's lattice (a = 5.016, b = 3.715, c = 7.040 Å), and is 6.9 Å thick, with its lowest 44% of atoms held and Ni outermost. In rev-vdW-DF2 it had the lowest surface energy, by only 1 to 3%, of 57 endings of 9 low-index faces that aren't polar, each in its smallest cell, at chemical potentials midway between those of the film's equilibria with its two neighbouring solids. In rev-vdW-DF2's tests of this slab with Cl, CO and an adatom, a finer k-mesh than the energies' moved an energy of adsorption by up to 0.007 eV (0.5%), a wider cell (where the site was the same) by 0.009 eV (0.7%), and more held layers by 0.07 eV (5.0%), where the percentages are of those energies' mean size. The film is taken to be this form of the crystal, though it may grow in another, or be amorphous.", "method": "Plane-wave PAW DFT. rev-vdW-DF2 made the structures and vibrations, from starts that learned potentials proposed, and r²SCAN+rVV10, optB88-vdW and RPBE are single points on those structures. optB88-vdW is close kin to rev-vdW-DF2, so their agreement shows little, and RPBE has no dispersion, so it binds large fragments too weakly. A star marks what is adsorbed. Each fragment is alone in its cell on a clean face, where a film that grows is crowded and rough. Energies are electronic, with no zero-point energy unless they say so. The slab is Ni48Si24, with its lowest 32 atoms held, in a cell of 1.05 nm² by 25 Å, with a dipole correction. Its k-mesh is 2×2 shifted for structures and 3×3 for energies, which are extrapolated from a Gaussian smearing of 0.2 eV. Each energy had a search for lower electronic states. rev-vdW-DF2's also tested for a magnet, and the other methods have spin only where it found one. Free molecules and solids were relaxed in rev-vdW-DF2 too, in cells and meshes of their own, and each method has one cutoff for them and the slab. Atoms count as bonded within 1.22 times the sum of their covalent radii plus 0.1 Å, and hollows of different stacking aren't told apart. Wavenumbers are with the slab held still, so by the reduced mass the stretch of a bond to one of its atoms is too low, by up to about half where that atom is much the lighter.", "search": "The learned potential PET-MAD relaxed 112 starts, which were made by docking it at random sites. It then tried 64 changes to the lowest. Another learned potential relaxed 144 more starts. DFT relaxed 5 of the proposed structures.", "known_errors": ["Against 9 binding energies of H, O and small molecules on Ru, Rh and Ir, derived from measurements, the mean absolute error was 0.33 eV (29% of the mean size) in rev-vdW-DF2, 0.49 (43%) in r²SCAN+rVV10, 0.33 (29%) in optB88-vdW and 0.29 (25%) in RPBE. In rev-vdW-DF2, all of them were too strong. RPBE's error is mostly that of NH₃ and two alkanes, which it binds too weakly or not at all. In rev-vdW-DF2, 7 differences between them of over 0.2 eV (0.61 on average) were 25% off, and 100% had the right sign. So rev-vdW-DF2 missed our pass mark (0.2 eV and 25%, with differences under 50% off and 85% right in sign). Trends between faces are barely tested. No measured case had a halogen, a precursor or a large ligand, or was on Mo or a compound.", "A random 75 early fragments were searched again, about three times as hard and from another seed. In rev-vdW-DF2 that found a state over 0.1 eV lower (3% of a mean formation energy) in 6 of them, by at most 0.8 eV. The larger ones among them had had about 50 to 65 starts on PET-MAD, where later ones have 112."], "first_starts_that_became_something_else_on_PET-MAD": {"CH3CHCH2* + H*": 2}, "formation_energy_eV": {"reaction": "3 CH4(g) → CH3CH2CH2* + 2.5 H2(g)", "rev-vdW-DF2": 1.45, "r²SCAN+rVV10": 1.53, "optB88-vdW": 1.44, "RPBE": 2.42, "range": "0.98 eV, 57% of their mean size (0.09 eV without RPBE)", "signs": "agree"}, "in_rev-vdW-DF2": {"bonded": "C to 1 Ni and 1 Si; H to 1 Ni", "bonds_to_the_slab_Å": {"C1–Si(s)": [1.98], "C1–Ni(s)": [2.24], "H3–Ni(s)": [1.77]}, "own_bonds_Å": {"C1–H3": 1.16, "C1–C4": 1.53, "C4–C7": 1.53}, "bader_charge_e": -0.55, "bader_charges_e": {"C1": -0.61, "C4": 0.06, "C7": 0.03}, "work_function_eV": {"clean": 4.95, "with_it": 4.57}, "d_band_centre_of_the_bonded_atoms_when_clean_eV": -1.34, "largest_move_of_a_slab_atom_Å": 0.08, "wavenumbers_cm-1": "58 72 86 201 211 250 280 548 620 772 877 979 1022 1043 1166 1213 1261 1305 1361 1408 1423 1446 1449 2384 2915 2937 2944 2958 2999 3008", "poses_and_their_eV_above_it_on_the_structures_mesh": [["C to 1 Ni and 1 Si; H to 1 Ni", 0.0], ["C to 1 Si", 0.03], ["C to 1 Ni; H to 1 Ni", 0.12]], "structure_Å": "C1 0.00 0.00 1.35; H2 -0.98 0.39 1.67; H3 0.71 0.86 1.65; C4 0.42 -1.22 2.18; H5 -0.33 -2.02 2.04; H6 1.37 -1.62 1.79; C7 0.57 -0.89 3.66; H8 1.35 -0.12 3.82; H9 -0.37 -0.50 4.08; H10 0.85 -1.78 4.24; Si(s) -0.27 -0.38 -0.57; Ni(s) 1.29 1.26 0.04"}, "run_times": ["a search for a fragment's poses with the learned potential PET-MAD (82 atoms): 601 s on 16 vCPUs (AMD EPYC).", "relaxations with a learned potential, and not DFT (82 atoms): 23 s on one shared H100.", "rev-vdW-DF2 relaxation of a slab, 6 runs (72 to 82 atoms): 23 to 309 s each on 16 vCPUs (AMD EPYC).", "rev-vdW-DF2 single point on a slab, with a search for lower electronic states, 3 runs (72 to 82 atoms): 17 to 287 s each on 16 vCPUs (AMD EPYC).", "r²SCAN+rVV10 single point on a slab, with a search for lower electronic states, 2 runs (72 to 82 atoms): 100 to 205 s each on 16 vCPUs (AMD EPYC).", "optB88-vdW single point on a slab, with a search for lower electronic states, 2 runs (72 to 82 atoms): 37 to 76 s each on 16 vCPUs (AMD EPYC).", "RPBE single point on a slab, with a search for lower electronic states, 2 runs (72 to 82 atoms): 30 to 46 s each on 16 vCPUs (AMD EPYC).", "rev-vdW-DF2 force constants of an adsorbate by finite differences in the DFT code, 2 runs (82 atoms): 486 to 1,403 s each on 16 vCPUs (AMD EPYC, Intel Xeon)."]}